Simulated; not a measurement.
{"formula": "YPt2In2", "space_group": "P4/nmm", "property": "electric field gradients and quadrupole couplings", "method": {"name": "r²SCAN", "program": "dft", "known_error": "These runs use's own PAW data, which differ from the ground state's."}, "notes": ["The gradients are for atoms at rest. Vzz is the tensor's principal value of largest size. A coupling is the size of eQVzz/h, for the isotope's tabulated quadrupole moment Q (Stone, IAEA, INDC(NDS)-0833, 2021). A site's number counts its element's sites in the structure's order.", "Spin–orbit coupling is left out, which can move the gradients at and beside Pt and In. In our tests it moved some heavy elements' by next to nothing, and Bi's in Bi₂Se₃ by over half.", "At Y, In1 and In2, a coarser mesh of k-points may change the gradient by up to a quarter, or by 0.04 × 10²¹ V/m² where it is small."], "caution": "The crystal's structure or ground state is in some doubt; see the notes after the results.", "values": {"sites": {"Y": {"Vzz_1e21_V_per_m2": 8.15, "asymmetry": 0.0}, "Pt1": {"Vzz_1e21_V_per_m2": 10.2, "asymmetry": 0.0, "Vzz_axis": "along c"}, "Pt2": {"Vzz_1e21_V_per_m2": -9.18, "asymmetry": 0.0, "Vzz_axis": "along c (towards a neighbouring In)"}, "In1": {"Vzz_1e21_V_per_m2": -8.56, "asymmetry": 0.0, "isotope": "115In", "quadrupole_coupling_size_MHz": 160, "highest_NQR_line_MHz": 26.6}, "In2": {"Vzz_1e21_V_per_m2": -12.8, "asymmetry": 0.0, "isotope": "115In", "quadrupole_coupling_size_MHz": 239, "highest_NQR_line_MHz": 39.8}}}, "structure": {"origin_choice": 2, "cell": {"a": 4.179, "c": 12.239}, "sites": [["Y", "2c", 0.25, 0.25, 0.2671], ["Pt", "2a", 0.75, 0.25, 0], ["Pt", "2c", 0.25, 0.25, 0.6515], ["In", "2b", 0.75, 0.25, 0.5], ["In", "2c", 0.25, 0.25, 0.865]], "relaxed_in": "r²SCAN", "starting_structure": "a guess, made by putting other elements into a known structure and scaling its cell"}, "ground_state": {"method": "r²SCAN", "program": "dft", "energy_above_hull_meV_per_atom": 153, "magnetic_order": "none"}, "notes_on_the_results": {"notes": ["By Löwdin's projections in the DFT code, Pt1's d orbitals hold 9.08 electrons, and dxy + dx²−y² − (dxz + dyz)/2 − dz² is −0.02, with z along the axis of Vzz; Pt2's d orbitals hold 9.09 electrons, and dxy + dx²−y² − (dxz + dyz)/2 − dz² is +0.02, with z along the axis of Vzz. These counts move charge from anions to cations, so they compare only between sites with like neighbours, and to about 0.03 electron. A positive imbalance makes Vzz more positive, but uneven p orbitals, which aren't counted, often outweigh it.", "The gradient at Pt1 and Pt2 is what is left of large parts that cancel.", "We haven't compared a gradient at Pt1 and Pt2 with measurement, so the known error doesn't cover it.", "The remaining notes are on the crystal's structure and ground state.", "Another structure of this formula, one built by analogy with a form of CePt₂In₂, in space group P2_1/m, lies 129 meV per atom below the crystal."]}, "run_times": {"this_property": ["r²SCAN single point with electric field gradients (10 atoms, 1,960 k-points): 3.9 min on 4 vCPUs (Intel Xeon).", "r²SCAN single point with electric field gradients on a coarser k-mesh as a check (10 atoms, 864 k-points): 42 s on 4 vCPUs (Intel Xeon).", "r²SCAN single point (10 atoms, 392 k-points): 44 s on 4 vCPUs (Intel Xeon).", "Together these used 21 vCPU-minutes."]}}